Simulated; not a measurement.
{"formula": "WMoSe2S2", "space_group": "P3m1", "property": "spin–orbit splittings at the band edges", "method": {"name": "r²SCAN with spin–orbit coupling", "program": "dft", "known_error": "In our tests on 11 semiconductors with no atom heavier than tellurium, r²SCAN's split-off energies were typically 5% under the measured ones (in Carrier and Wei, arXiv:cond-mat/0403409), while its gaps are usually too narrow, and its spin splittings have had only one test against measurement (Sakano et al., arXiv:1205.3005)."}, "notes": ["The bands, and so the gap, were made self-consistent with spin–orbit coupling, with no atom moved.", "The remaining notes are on the crystal's structure and ground state.", "With spin–orbit coupling a gap in r²SCAN+rVV10 is usually too narrow, so it needn't be nearer the real one than the gap without."], "caution": "The crystal's structure or ground state is in some doubt; see the notes after the results.", "structure": {"cell": {"a": 3.234, "c": 25.594}, "sites": [["W", "1a", 0, 0, 0], ["W", "1b", "1/3", "2/3", 0.2505], ["Mo", "1a", 0, 0, 0.5002], ["Mo", "1b", "1/3", "2/3", 0.7497], ["Se", "1a", 0, 0, 0.1845], ["Se", "1a", 0, 0, 0.3165], ["Se", "1a", 0, 0, 0.684], ["Se", "1a", 0, 0, 0.8154], ["S", "1b", "1/3", "2/3", 0.0602], ["S", "1b", "1/3", "2/3", 0.4402], ["S", "1b", "1/3", "2/3", 0.5603], ["S", "1b", "1/3", "2/3", 0.9398]], "relaxed_in": "r²SCAN+rVV10", "starting_structure": "a calculated one from the Alexandria database"}, "values": {"r²SCAN_gap_without_the_coupling_eV": 0.58, "r²SCAN_gap_with_the_coupling_eV": 0.43, "valence_top_at": "K", "conduction_bottom_at": "K", "valence_spin_splitting_meV": 440, "conduction_spin_splitting_meV": 3}, "measured": ["Measured on MoW(SeS)2 (alloy, P63/mmc): optical gap 1.74 eV (nanostructure, UV-Vis absorbance)."], "ground_state": {"method": "r²SCAN+rVV10", "program": "dft", "energy_above_hull_meV_per_atom": 29, "magnetic_order": "none"}, "notes_on_the_results": {"notes": ["Without the coupling, neither edge is a threefold level that lies clear of the other bands, so no split-off energy is given.", "Spins at the valence edge: the next level's spin isn't opposed to the edge's. The edge and the nearest level with an opposed spin lie 436 meV apart, with their spins along [0 0 1]. The edge is a valley away from the k-points at which time reversal makes them meet, so it has no linear coefficient.", "Spins at the conduction edge: the band's two branches lie 3.1 meV apart. The edge is a valley away from the k-points at which time reversal makes them meet, so it has no linear coefficient.", "The remaining notes are on the crystal's structure and ground state.", "The crystal's relaxation moved far from the starting structure.", "At its size, the gap in r²SCAN+rVV10 is typically 20 to 40% too narrow, by our tests, and can be under half the real one."]}, "run_times": {"this_property": ["r²SCAN single point, 2 runs (12 atoms): 7 s (49 k-points) and 20 s (225 k-points) on 4 vCPUs (AMD EPYC).", "r²SCAN single point with band energies (12 atoms, 144 k-points, bands at 122 k-points): 19 s on 16 vCPUs (AMD EPYC).", "r²SCAN single point with band energies, 2 runs (12 atoms, 144 k-points): 21 s (bands at 21 k-points) and 31 s (bands at 38 k-points) on 4 vCPUs (AMD EPYC).", "r²SCAN+SOC single point with band energies (12 atoms, 144 k-points, with a search for the band edges over many further k-points): 56 s on 16 vCPUs (AMD EPYC).", "Together these used 25 vCPU-minutes."]}}